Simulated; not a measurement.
{"formula": "ZnO", "space_group": "Fm-3m", "property": "surface energy and band edges", "of": {"face": "(2 1 0)", "termination": "ZnO, with ZnO at 0.95 Å beneath it as cut"}, "method": {"name": "r²SCAN on a slab, with HSE06 for the band edges that are marked so", "program": "dft", "known_error": "In our tests on ten faces, ionisation energies were on average 0.4 eV off in HSE06 and 0.8 in r²SCAN, and up to 1.1 and 1.7 too low (MgO), and seven faces' affinities 0.3 and 0.4 eV off on average, and up to 0.9 and 1.2; the surface energy is untested."}, "notes": ["The band edges are the crystal's own, and leave out the face's states in the gap.", "The cut breaks 29.5 Zn–O (2.13 Å) bonds per nm², for the two new faces together.", "The slab is bare and stoichiometric. A learned potential (PET-OMat) chose its cut and starting positions, from which r²SCAN relaxed it, with its middle held. A reconstruction may have been missed.", "The remaining notes are on the crystal's structure and ground state.", "A real form can lie above another if it is made at high pressure or temperature. DFT can also misrank two forms, as r²SCAN puts rutile above anatase, and hcp Co above bcc.", "The gap of an oxide of Zn, Cd, In or tetravalent Sn in r²SCAN is often half the real one."], "caution": "The crystal's structure or ground state is in some doubt; see the notes after the results.", "values": {"surface_energy_J_per_m2": 1.28, "ionisation_energy_eV": 5.4, "electron_affinity_eV": 3.83, "ionisation_energy_hse06_eV": 6.07, "electron_affinity_hse06_eV": 3.33, "gap_at_face_eV": 1.42, "empty_surface_states_below_conduction_bottom_eV": 0.15, "tensile_surface_stress_averaged_over_directions_N_per_m": 1.5, "outer_atoms_move_out_from_slab_middle_A": {"Zn": -0.12, "O": -0.02}}, "measured": ["Measured on ZnO (wurtzite, P63mc): electron affinity 4.35 eV.", "Measured on ZnO (P63mc): electron affinity 4.2 eV (approximate).", "Measured on ZnO (P63mc): electron affinity 4.5 eV.", "Measured on ZnO (P63mc): ionisation energy 7.7 eV (hole-blocking layer, quoted as HOMO level).", "Measured on ZnO (P63mc): ionisation energy 7.82 eV (photoemission threshold).", "Measured on ZnO (P63mc): ionisation energy 7.3 eV (n-type, photoelectric emission)."], "structure": {"cell": {"a": 4.267}, "sites": [["Zn", "4a", 0, 0, 0], ["O", "4b", 0.5, 0.5, 0.5]], "relaxed_in": "r²SCAN", "starting_structure": "a calculated one from the Materials Project", "slab": {"atoms": 42, "thickness_A": 20.0, "surface_cell": {"a": 4.27, "b": 5.23, "gamma": 114.1}}}, "ground_state": {"method": "r²SCAN", "program": "dft", "energy_above_hull_meV_per_atom": 103, "magnetic_order": "none"}, "notes_on_the_results": {"notes": ["Another cut of this face gives 1.33 J/m².", "The remaining notes are on the crystal's structure and ground state.", "The crystal lies 103 meV per atom above another structure of this formula, a measured one (COD 2300450) in space group P6_3mc."]}, "run_times": {"this_property": ["The learned potential PET-OMat, first guess at the structure, which DFT may not use (2 atoms): 10 s on 4 vCPUs (AMD EPYC).", "The learned potential PET-OMat, screening and relaxations of candidate slabs, 3 runs (at most 128 atoms): from 38 s (1 face) to 1.9 min (7 faces) on 16 vCPUs (AMD EPYC), summing to 3.8 min.", "r²SCAN relaxation in a fixed cell, 2 runs (36 k-points, cell with vacuum): 8 s (14 atoms, 4 steps) and 13 s (20 atoms, 2 steps) on 4 vCPUs (AMD EPYC).", "r²SCAN relaxation in a fixed cell, 6 runs (cell with vacuum): from 9 s (30 atoms, 16 k-points, 4 steps) to 39 s (84 atoms, 8 k-points, 5 steps) on 16 vCPUs (AMD EPYC), summing to 2.4 min.", "r²SCAN single point, 11 runs: from 5 s (2 atoms, 588 k-points) to 31 s (60 atoms, 6 k-points, cell with vacuum) on 4 vCPUs (AMD EPYC), summing to 2.3 min.", "r²SCAN single point, 5 runs (cell with vacuum): from 13 s (48 atoms, 16 k-points) to 28 s (84 atoms, 15 k-points) on 16 vCPUs (AMD EPYC), summing to 97 s.", "r²SCAN single point with band energies, 3 runs: from 4 s (2 atoms, 432 k-points, bands at 1 k-point) to 17 s (20 atoms, 49 k-points, bands at 28 k-points, cell with vacuum) on 4 vCPUs (AMD EPYC), summing to 25 s.", "r²SCAN single point with band energies, 3 runs (cell with vacuum): from 29 s (42 atoms, 25 k-points, bands at 43 k-points) to 55 s (84 atoms, 15 k-points, bands at 21 k-points) on 16 vCPUs (AMD EPYC), summing to 2.2 min.", "HSE06 single point with band energies (2 atoms, 432 k-points, bands at 1 k-point): 6 s on 16 vCPUs (AMD EPYC).", "HSE06 single point, 4 runs (cell with vacuum): from 17 s (14 atoms, 16 k-points) to 9.7 min (60 atoms, 6 k-points) on 16 vCPUs (AMD EPYC), summing to 20 min.", "Together these used 8.2 vCPU-hours.", "These runs were for 4 cuts of its faces together."]}}